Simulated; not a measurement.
{"formula": "LaPd2In", "space_group": "Pmma", "property": "orbital make-up of the electronic states", "method": {"name": "r²SCAN, with Löwdin's projections of the states", "program": "our DFT code", "known_error": "In our tests on 61 crystals, our DFT code and VASP agreed within 0.05 eV on a centre and 1 point on a share nine times in ten, but another choice of orbitals often changes a share by 10 to 60% of itself, and typically moves a centre by 0.1 eV, or by 0.3 for an early metal's d and 0.7 for a metal's p."}, "notes": ["Our DFT code projects the states on free atoms' orbitals, made orthogonal by Löwdin's method, and our own script averages over energy, so counts and shares are approximate.", "A shell's centre is the mean energy of the middle 80% of its filled states, over all its element's atoms, and its marks are the means around their 10% and 90% points. Its count includes its share of the bonds, so a formally empty shell has one too.", "Energies are from the Fermi level, and states are counted down to −12 eV, or −17 for La 5d, In 5s and In 5p. A shell may have gaps between its marks, so its centre is a mean and needn't be a level. Weight in a distant band can pull a mark far out, and the centre too.", "Densities of states are of both spins, and are converged to about 5%, except beside narrow peaks and in dips. Those at the Fermi level are averaged over about 0.1 eV, so beside a steep edge they take in its tail.", "The rest of the states lies in shells that aren't named, such as most elements' outer s, or in no orbital, as between the atoms. Most metals' empty p shells aren't projected on, so their neighbours' counts and shares take in part of that weight.", "The d shell of La is wide enough to take in part of the neighbours' states, so its weight in the filled states and at the Fermi level can be too high.", "The f shell of La is empty in the free atom, so its count is mixed in from other states, and its weight in the filled states and at the Fermi level depends much on the projection.", "These states are calculated without spin–orbit coupling, which would split In 5p."], "structure": {"cell": {"a": 5.611, "b": 4.432, "c": 7.132}, "sites": [["La", "2e", 0.25, 0, 0.262], ["Pd", "2b", 0, 0.5, 0], ["Pd", "2e", 0.25, 0, 0.8427], ["In", "2f", 0.25, 0.5, 0.6337]], "relaxed_in": "r²SCAN", "starting_structure": "a calculated one from the Alexandria database"}, "values": {"filled_shells": {"La 5d": {"electrons_per_atom": 2.0, "centre_eV": -2.8, "lower_mark_eV": -5.4, "upper_mark_eV": -0.4}, "La 4f": {"electrons_per_atom": 0.2, "centre_eV": -2.24, "lower_mark_eV": -4.3, "upper_mark_eV": -0.4}, "Pd 4d": {"electrons_per_atom": 9.3, "centre_eV": -3.25, "lower_mark_eV": -4.6, "upper_mark_eV": -1.8}, "In 5s": {"electrons_per_atom": 1.2, "centre_eV": -5.8, "lower_mark_eV": -7.2, "upper_mark_eV": -2.1}, "In 5p": {"electrons_per_atom": 2.1, "centre_eV": -2.32, "lower_mark_eV": -5.1, "upper_mark_eV": -0.5}}, "states_at_the_fermi_level_per_eV_per_atom": 0.39, "mean_states_per_eV_per_atom_in_ranges_from_the_fermi_level": {"−1.5 to 0 eV": 0.46, "−0.3 to 0 eV": 0.35, "0 to 0.3 eV": 0.45, "0 to 1.5 eV": 0.64}, "shares_at_the_fermi_level_percent": {"La 5d": 35, "In 5p": 22, "Pd 4d": 15, "La 4f": 4, "In 5s": 3, "the rest": 21}, "states_at_the_fermi_level_per_eV_per_atom_of_its_element": {"La 5d": 0.55, "La 4f": 0.063, "Pd 4d": 0.12, "In 5s": 0.048, "In 5p": 0.34}}, "ground_state": {"method": "r²SCAN", "program": "our DFT code", "energy_above_hull_meV_per_atom": 15, "magnetic_order": "none"}, "notes_on_the_results": {"notes": ["Within 1.5 eV of the Fermi level the density of states, per eV and atom and averaged over about 0.1 eV, is highest (1.18) at +1.35 eV. Within 1.5 eV of the Fermi level it is lowest (0.34) at −0.20 eV.", "The remaining notes are on the crystal's structure and ground state.", "The crystal lies 15 meV per atom above another structure of this formula, a measured one (COD 2000487) in space group P6_3/mmc."]}, "run_times": {"this_property": ["Our DFT code, r²SCAN single point with density of states (8 atoms, 280 k-points, 1,620-point k-mesh for the density of states): 27 s on 16 vCPUs (AMD EPYC)."]}}